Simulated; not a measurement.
{"formula": "LiCdP", "space_group": "F-43m", "property": "relaxed structure and ground state", "method": {"name": "PBE0", "program": "dft", "in_general": "The crystal is relaxed with density functional theory in a plane-wave PAW code, using PBE0, a hybrid functional with a quarter of exact exchange, with spin. DFT starts from a learned potential's guess (PET-MAD or PET-OMat) where that lies near the starting structure, and from the starting structure too where the guess goes far. A few collinear magnetic orders are tried wherever a moment survives, and the relaxation keeps the starting symmetry unless such an order lowers it. All this is at 0 K, for perfectly ordered crystals, without zero-point energy, spin–orbit coupling, a Hubbard U or long-range dispersion forces. Here r²SCAN relaxes each crystal first and searches its magnetic orders. PBE0 then relaxes it again on a coarser k-mesh, and its energy is corrected to the usual mesh by the change that r²SCAN shows between the two. In HSE06, where we tested it, that leaves an error of about 2 meV per atom in an insulator, and up to 20 in a metal. Where both functionals give a crystal no moments and a gap of over 0.15 eV, and r²SCAN shows that the coarser mesh displaces its structure, that is corrected in the same way.", "caveats": ["PBE0 is meant for wide gaps. In our tests, those that it put under 5 eV were 0.5 eV too wide on average, though ZnO's and AgCl's were a little too narrow."]}, "values": {"volume_Å3_per_atom": 18.79, "density_g_per_cm3": 4.43, "formation_energy_eV_per_atom": -0.556, "band_gap_eV": 2.02, "least_direct_gap_eV": 2.02, "magnetic_order": "none"}, "structure": {"cell": {"a": 6.086}, "sites": [["Li", "4a", 0, 0, 0], ["Cd", "4b", 0.5, 0.5, 0.5], ["P", "4c", 0.25, 0.25, 0.25]], "relaxed_in": "PBE0", "starting_structure": "a calculated one from the Open Quantum Materials Database", "before_relaxation": {"space_group": "F-43m", "cell": {"a": 6.094}, "sites": [["Li", "4a", 0, 0, 0], ["Cd", "4b", 0.5, 0.5, 0.5], ["P", "4c", 0.25, 0.25, 0.25]]}}, "notes_on_the_results": {"notes": ["Relaxed LiCdP: space group F-43m, 3 atoms in the primitive cell, 18.79 Å³ per atom, 4.43 g/cm³", "Neighbours: Li has 4 P at 2.64 Å and 6 Cd at 3.04 Å [LiP₄ tetrahedron]. Cd has 4 P at 2.64 Å and 6 Li at 3.04 Å [CdP₄ tetrahedron]. P has 4 Cd at 2.64 Å and 4 Li at 2.64 Å [PCd₄Li₄ cube].", "Formation energy: −0.556 eV per atom, from bcc Li (space group Im-3m), hcp Cd (space group P6_3/mmc) and black P (space group Cmce; measured enthalpies usually start from red P or else from white P, which lies higher).", "Magnetism: no moments.", "r²SCAN had relaxed the crystal to 18.84 Å³ per atom.", "Band gap (PBE0): 2.02 eV, direct, at Γ. On this structure r²SCAN's gap is 1.12 eV, and direct. PBE0 is meant for wide gaps. In our tests, those that it put under 5 eV were 0.5 eV too wide on average, though ZnO's and AgCl's were a little too narrow."]}, "run_times": {"this_calculation": ["The learned potential PET-MAD, first guess at the structure, which DFT may not use (3 atoms): 7 s on 4 vCPUs (AMD EPYC).", "r²SCAN single point, 4 runs (3 atoms): from 3 s (5×5×5 k-mesh) to 6 s (9×9×9 k-mesh) on 4 vCPUs, summing to 17 s.", "r²SCAN relaxation (3 atoms, 6×6×6 k-mesh, 4 steps): 4 s on 4 vCPUs (Intel Xeon).", "PBE0 relaxation (3 atoms, 5×5×5 k-mesh, 4 steps): 18 s on 16 vCPUs (Intel Xeon).", "r²SCAN single point with band energies, 2 runs (3 atoms, 6×6×6 k-mesh): 4 s (bands at 45 k-points) and 4 s (bands at 8 k-points) on 4 vCPUs (AMD EPYC).", "PBE0 single point with band energies (3 atoms, 7×7×7 k-mesh, bands at 2 k-points): 9 s on 16 vCPUs (AMD EPYC).", "Together these used 9.6 vCPU-minutes."]}}